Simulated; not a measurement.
{"title": "Selective deposition: Hf(NMe₂)₄ [tetrakis(dimethylamido)hafnium] on a layer of the inhibitor hexyne [3-hexyne] on amorphous HfO₂ with 6.7 OH per nm²", "layer": {"each_molecule_binds_by": "hexyne + H* → C₆H₁₁*", "molecules_in_the_full_cell": 3, "molecules_per_nm2": 2.5, "note": "The layer is taken as given here, whether or not it would form and last at a process's temperature."}, "notation": "A star marks what is bound to the surface, and an inhibitor's group is written as its formula in square brackets.", "series": [{"series": "Selective deposition: Hf(NMe₂)₄ [tetrakis(dimethylamido)hafnium] on a layer of hexyne [3-hexyne] on each surface", "what_changes": "the surface"}, {"series": "Selective deposition: each precursor on a layer of hexyne [3-hexyne] on amorphous HfO₂ with 6.7 OH per nm²", "what_changes": "the precursor"}, {"series": "Selective deposition: Hf(NMe₂)₄ [tetrakis(dimethylamido)hafnium] on a layer of each inhibitor on amorphous HfO₂ with 6.7 OH per nm²", "what_changes": "the inhibitor"}], "method": {"slab": "The slab was cut from a glass that the learned potential PET-MAD-S 1.6 quenched from the melt, and that r²SCAN+rVV10 relaxed to zero stress. Its lower part is held, and carries three split water molecules. That potential placed the water, and annealed the slab, and r²SCAN+rVV10 then chose among several forms. Learned potentials proposed the layer's packing. For this record DFT relaxed all but the 49 held atoms of the slab's 153 (Hf₂₈C₁₈H₄₄O₆₃), in a periodic cell of 11.05 by 10.82 Å at 92° (1.19 nm²) that is 35 Å high. Those atoms and that height are the full layer's.", "dft": "Plane-wave PAW DFT, with a cutoff of 540 eV (around which the plane waves fade out), the Γ point alone, Gaussian smearing of 0.01 eV and a dipole correction. Each gas is one molecule in a box, at the same cutoff. Structures were converged on r²SCAN+rVV10's own forces, to 0.05 eV/Å, or at worst 0.1, unless a doubt says otherwise, by our optimiser, in which a learned potential only chooses the next point. Each energy is then a single point with a search for lower electronic states, magnetic ones included. The values in HSE06-D3(BJ), optB88-vdW, rev-vdW-DF2 and ωB97M-V are such single points on r²SCAN+rVV10's structures, and not those methods' own minima or saddles.", "search": "The structures were proposed by the potential PET-MAD (PET-MAD-S 1.6, learned from r²SCAN without spin), with D3(BJ) added. For binding, the whole precursor was dropped on the layer from up to 30 starts, and the lowest were briefly annealed with the layer. A reaction's own start counts as bound too, unless the potential's way in to it has a hump that would hinder it. A lower start behind such a hump is noted, or listed as a reaction if it binds by over 1.8 eV. Each search's energies count from the lowest, in DFT, of a few forms of the layer alone, among them any lower one that it had itself made. These reactions were searched, unless a note says otherwise: the sort that is fastest on the clean face and up to two others, at the roomiest places that the layer leaves, and the likeliest of a few sorts of attack on the inhibitor. For each, the precursor was lowered into the layer from up to 30 starts, held with its bonds half made, and annealed. The lowest structures were climbed to saddles, or scanned along those bonds. Where the top was low, the precursor was also drawn back out by stages, to look for a higher point on its way in. DFT then converged the best path's top and its products, but didn't follow the path between them. A saddle has a negative curvature in DFT along the reacting bonds, and may have soft unstable motions besides. Where none was reached, the top is a structure that springs held, without the springs' energy, which can lie above or below the true saddle. Where the way in has a top too, the values are for the one whose free energy at 500 K is estimated to be higher, and each rate takes whichever is higher by its own method and temperature. A second learned potential also annealed some of the best structures, and its structure is used where DFT found that clearly lower. A lower pose or path, or another reaction altogether, may exist.", "states": "All of these are r²SCAN+rVV10's, unless a key names another method. An atom's number is its place in the cell, and a bonded neighbour is any atom within about 1.3 times the sum of the covalent radii, which at a saddle can be a mere contact. Energies count from the surface before the step, with any arriving gas far away. A slab's gap and edges are those of the whole thin slab at its k-points, surface states and underside included, so they aren't the material's own. The dipole is the whole cell's, and is positive where its positive end is on top. The room above a site is the mean distance to the inhibitors' nearest heavy atom from points 1.5, 3 and 4.5 Å above it, each counted up to 6 Å. Positions are those of the precursor and the atoms that hold it, with the vacuum along +z.", "rates": "Rates are by transition-state theory, from each named method's energies on r²SCAN+rVV10's structures, with a value for each temperature. The spread is the range of the methods' logarithms. rev-vdW-DF2 and optB88-vdW are close kin, so their agreement shows little. Gases are ideal, with their translation, rigid rotation, symmetry number and spin. Calculated vibrations are r²SCAN+rVV10's harmonic ones, of the whole molecule and of the surface's light atoms that it engages. A small imaginary one counts as real, and any under 50 cm⁻¹ is raised to that. Estimated vibrations come from a rule of ours, which turns a gas's rigid motions into soft vibrations and is fitted to calculated ones, so their prefactors are only typical ones. On 919 calculated states, most of them outside that fit, it misses the free energy's thermal part by 12% on average (about 13-fold in a rate at 280 °C), and by far more with bulky ligands, so it's shifted to match a like calculated state where there is one. For a bulky precursor that is bonded or reacting on an insulator's layer, that shift instead comes from fits of ours to how tightly its structure is held, made on about 4,000 calculated states. With each face left out in turn, they miss those states' thermal part by 5% on average (about threefold in a rate at 250 °C). They're less sure in the most crowded states, and at a top that is no saddle. Every site is taken to cover 0.2 nm², to match the calculated one, to ignore its neighbours and to trap each molecule that strikes it while it's empty. Desorption follows from that by detailed balance. “At once” marks a constant over kT/h, about 10¹³ s⁻¹, where this theory fails and no spread is given. A reaction's rate is how fast an unreacted site is converted for good, if that were its only reaction. A product can fall back until its by-product leaves, or until a further step uses it up, which is assumed to take a second. Only the time that a site spends unreacted is counted, so a rate can exceed that step's. The rate includes the wait for a molecule, so it can't exceed the collisions, and methods that all reach that limit may still differ on the barrier. Tunnelling, other conformers and a weakly bound molecule's free gliding are left out, so the spread isn't the whole error. These are single steps on an ideal face, and not rates of growth."}, "known_errors": ["A second check judged r²SCAN+rVV10's mean errors by pass marks that we fixed beforehand. Its measurements are mostly of small molecules, and its desorptions mostly of weakly bound ones, near 200 K. The 55 free-energy barriers to desorption from metals were 22% off, mostly too high, which passes, but is no better than guessing one value for all (rev-vdW-DF2 was 30% off, mostly too low, and misses). Without Au and Ag r²SCAN+rVV10's error is 32%, which would miss. The 31 on bare oxides and graphite were 18% off, which passes (rev-vdW-DF2 was 29% off, and misses). The 20 prefactors of desorption were 1.5 decades off, mostly too high, which only just passes, but is no better than guessing one value for all. The 16 free-energy barriers to a first reaction on metals were 26% off, mostly too low, which misses (rev-vdW-DF2 was 26% off, mostly too low, and misses). The 14 free-energy barriers to a layer's decomposition on metals were 51% off, mostly too high, which misses, and is no better than guessing one value for all (rev-vdW-DF2 was 50% off, and misses). The worst was four times too high, in a perfect layer that left its fragments no free site, and 3 more layers gave no value. The 10 chances that a precursor reacts at a collision were 4.2 decades off, too high in 8, which misses, and is no better than guessing one value for all (rev-vdW-DF2 was 4.0 decades off, too high in 8, and misses). About half of those references are our estimates from the dose that saturates a face, whereas the calculation is for its best site. The 12 chances that H₂ or CH₄ reacts at a collision with a metal were 1.6 decades off, too high in 12, which passes (rev-vdW-DF2 was 1.0 decades off, too high in 10, and passes). The 43 full layers' densities were 27% off, which misses. On metals the outcome was right for 42 of 43 molecules that react on heating, and 18 of 27 that leave whole, which misses. Another 5 of its slowest cases hadn't ended. No rate was checked for a precursor of Mo, Ru or Hf, on a native oxide, or for any precursor on a layer.", "The layer is one packing in a small periodic cell, on an ideal slab, and a missing molecule repeats in every cell. A real layer has a range of gaps, and boundaries and dirt, and can spread aside to make room. A co-reactant can also change it, as by hydrolysing a silane's remaining ligands. So these numbers don't say whether a real film grows. No barrier in a layer has been checked against a measurement.", "Forty cases on layers were searched again, from another seed and with twice the effort. In r²SCAN+rVV10, 76 bound states moved by 0.06 eV on average (5% of the binding), and three were lower by 0.2 to 0.9 eV. 126 reactions' tops moved by 0.15 eV (13% of their mean distance from the gas's level): 12 were lower by 0.2 to 1.3 eV, and 14 higher by 0.2 to 1.0. Both searches share their potentials and their rules for sites, and can miss the same path.", "Outside the rates, energies are electronic ones, extrapolated to no smearing, with no zero-point, thermal or entropy terms and no spin–orbit coupling. They hold for this slab and coverage, and the slab's size wasn't varied for this case.", "These are calculated steps on ideal slabs, and no forecast of whether or where a film grows, even where the methods agree. A rule that we built on such steps called 22 of 50 published cases of selective deposition rightly (44%), where always saying “no selectivity” gets 25."], "doubts": ["This is one patch of 1.2 nm² of one glass, whose sites differ from each other and from other patches'."], "on_the_full_layer": {"the_layer_alone": {"room_above_the_roomiest_site_Å": 2.8, "gap_eV": {"r²SCAN+rVV10": 3.54, "HSE06-D3(BJ)": 4.45}, "band_edges_from_the_vacuum_eV": {"r²SCAN+rVV10": {"highest_filled": -4.74, "lowest_empty": -1.2}, "HSE06-D3(BJ)": {"highest_filled": -5.23, "lowest_empty": -0.79}}, "dipole_e_Å": 0.58}, "binding": {"value": {"quantity": "adsorption energy of the whole precursor, which is negative where it binds", "eV": {"r²SCAN+rVV10": -0.77, "HSE06-D3(BJ)": -0.79, "optB88-vdW": -1.02, "rev-vdW-DF2": -0.67, "ωB97M-V": -0.86}, "agreement": "The slab's 5 methods with dispersion agree on the sign, and span 0.35 eV, or 45% of r²SCAN+rVV10's value."}, "held_by": "no bond or hydrogen bond, going by distances", "shortest_distances_Å": {"its Hf to an inhibitor's H": 3.23}, "height_of_its_Hf_above_the_undisturbed_layer's_highest_heavy_atom_Å": 1.8, "bader_charge_of_the_bound_molecule_e": 0.02}, "reactions": [{"sort": "exchange of its NMe₂ with the face's O–H", "equation": "O–H* + Hf(NMe₂)₄ → O–Hf(NMe₂)₃* + HNMe₂", "outcome": "DFT converged a saddle. The top of the way in is no saddle, but a structure with the precursor's bonds to the surface held as at the start of the learned potential's path, which was the highest point on its way in.", "doubts": ["Some of these results are doubtful; see the notes after them."], "values": [{"quantity": "energy of the saddle, from the layer and the gas apart", "eV": {"r²SCAN+rVV10": 0.83, "HSE06-D3(BJ)": 1.0, "optB88-vdW": 0.52, "rev-vdW-DF2": 1.02, "ωB97M-V": 0.71}, "agreement": "The slab's 5 methods with dispersion agree on the sign, and span 0.50 eV, or 60% of r²SCAN+rVV10's value."}, {"quantity": "barrier, from the bound precursor to the saddle", "eV": {"r²SCAN+rVV10": 1.6, "HSE06-D3(BJ)": 1.79, "optB88-vdW": 1.53, "rev-vdW-DF2": 1.69, "ωB97M-V": 1.57}, "agreement": "The slab's 5 methods with dispersion span 0.26 eV, or 16% of r²SCAN+rVV10's value."}, {"quantity": "that top less the same reaction's on the clean face, each from its own reactants apart, in its own cell and at its own best site, which needn't be the same one", "eV": {"r²SCAN+rVV10": 2.88, "HSE06-D3(BJ)": 3.05, "optB88-vdW": 2.53, "rev-vdW-DF2": 2.68, "ωB97M-V": 2.84}, "agreement": "The slab's 5 methods with dispersion agree on the sign, and span 0.52 eV, or 18% of r²SCAN+rVV10's value."}, {"quantity": "reaction energy with all the products on the surface, from the layer and the gas apart", "eV": {"r²SCAN+rVV10": -0.17, "HSE06-D3(BJ)": 0.05, "optB88-vdW": -0.49, "rev-vdW-DF2": 0.07, "ωB97M-V": -0.43}, "agreement": "The slab's 5 methods with dispersion disagree on the sign, and span 0.56 eV, or 329% of r²SCAN+rVV10's value."}, {"quantity": "reaction energy with its last product in the gas, from the layer and the gas apart", "eV": {"r²SCAN+rVV10": 0.34, "HSE06-D3(BJ)": 0.39, "optB88-vdW": 0.05, "rev-vdW-DF2": 0.45, "ωB97M-V": 0.15}, "agreement": "The slab's 5 methods with dispersion agree on the sign, and span 0.40 eV, or 118% of r²SCAN+rVV10's value."}], "states": [{"state": "the top of the way in", "energy_eV": 0.73, "height_of_its_Hf_above_the_undisturbed_layer's_highest_heavy_atom_Å": 0.5, "other_changes_among_the_surface's_own_bonds": "Hf74–O97 formed, and Hf79–O81 and Hf84–O94 parted"}, {"state": "the reaction's top", "energy_eV": 0.83, "lengths_Å": {"H95–N174": 1.52, "Hf154–O94": 2.35, "O94–H95": 1.07, "Hf154–N174": 2.18}, "height_of_its_Hf_above_the_undisturbed_layer's_highest_heavy_atom_Å": -0.1, "other_changes_among_the_surface's_own_bonds": "Hf74–O97 formed, and Hf79–O81 and Hf84–O94 parted", "bonded_neighbours_Å": {"H95": "O94 1.07, Hf154 2.24", "N174": "C173 1.44, C175 1.45, Hf154 2.18"}, "bader_charges_e": {"O94": -1.32, "H95": 0.58, "Hf154": 2.47, "N174": -1.25}, "gap_eV": {"r²SCAN+rVV10": 2.51, "HSE06-D3(BJ)": 3.46}, "dipole_e_Å": 0.08}, {"state": "the products on the surface", "energy_eV": -0.17, "lengths_Å": {"H95–N174": 1.02, "Hf154–O94": 2.06, "O94–H95": 2.3, "Hf154–N174": 2.38}, "height_of_its_Hf_above_the_undisturbed_layer's_highest_heavy_atom_Å": -0.3, "other_changes_among_the_surface's_own_bonds": "Hf74–O97 formed, and Hf79–O81 and Hf84–O94 parted", "bonded_neighbours_Å": {"O94": "Hf55 1.93, Hf154 2.06", "H95": "N174 1.02"}, "bader_charges_e": {"O94": -1.29, "H95": 0.42, "Hf154": 2.5, "N174": -1.12}, "gap_eV": {"r²SCAN+rVV10": 2.36, "HSE06-D3(BJ)": 3.32}, "dipole_e_Å": 0.07}, {"state": "the surface without what leaves", "energy_eV": 0.34, "lengths_Å": {"Hf154–O94": 1.94}, "height_of_its_Hf_above_the_undisturbed_layer's_highest_heavy_atom_Å": -0.6, "other_changes_among_the_surface's_own_bonds": "Hf74–O97 formed, and Hf79–O81 and Hf84–O94 parted", "bonded_neighbours_Å": {"O94": "Hf154 1.94, Hf55 1.96"}, "bader_charges_e": {"O94": -1.29, "Hf154": 2.46}, "gap_eV": {"r²SCAN+rVV10": 2.81, "HSE06-D3(BJ)": 3.8}, "dipole_e_Å": 0.29}], "notes_on_the_results": {"doubts": ["Its saddle wasn't followed down to the reactants and the products.", "The search drew one of the face's own O atoms 2.1 Å up, and the energies include that. No barrier to that was calculated.", "The search drew one of the face's own O atoms 2.1 Å up in the products, and the energies include that. No barrier to that was calculated."]}}, {"sort": "a reaction in which the face's O–H bond parts", "equation": "Hf(NMe₂)₄ → HfC₈H₂₄N₄(H)*, with what it took from the face in brackets", "outcome": "DFT converged a saddle, which in the learned potential leads from the whole precursor to the products. On the way in between the inhibitors, the potential found no hump that lay above both its own top of the reaction and a level 1.1 eV under the gas.", "doubts": ["Some of these results are doubtful; see the notes after them."], "values": [{"quantity": "energy of the saddle, from the layer and the gas apart", "eV": {"r²SCAN+rVV10": 0.22, "HSE06-D3(BJ)": 0.43, "optB88-vdW": 0.08, "rev-vdW-DF2": 0.48, "ωB97M-V": 0.14}, "agreement": "The slab's 5 methods with dispersion agree on the sign, and span 0.40 eV, or 182% of r²SCAN+rVV10's value."}, {"quantity": "barrier, from the bound precursor to the saddle", "eV": {"r²SCAN+rVV10": 0.99, "HSE06-D3(BJ)": 1.21, "optB88-vdW": 1.09, "rev-vdW-DF2": 1.15, "ωB97M-V": 0.99}, "agreement": "The slab's 5 methods with dispersion span 0.22 eV, or 22% of r²SCAN+rVV10's value."}, {"quantity": "reaction energy with all the products on the surface, from the layer and the gas apart", "eV": {"r²SCAN+rVV10": -0.41, "HSE06-D3(BJ)": -0.28, "optB88-vdW": -0.67, "rev-vdW-DF2": -0.25, "ωB97M-V": -0.48}, "agreement": "The slab's 5 methods with dispersion agree on the sign, and span 0.42 eV, or 102% of r²SCAN+rVV10's value."}], "states": [{"state": "the reaction's top", "energy_eV": 0.22, "lengths_Å": {"N183–H98": 1.25, "O72–H98": 1.29}, "height_of_its_Hf_above_the_undisturbed_layer's_highest_heavy_atom_Å": 0.6, "bonded_neighbours_Å": {"O72": "Hf74 2.04, Hf55 2.12", "H98": "N183 1.25"}, "bader_charges_e": {"O72": -1.32, "H98": 0.56, "N183": -1.2}, "gap_eV": {"r²SCAN+rVV10": 2.69, "HSE06-D3(BJ)": 3.48}, "dipole_e_Å": 1.3}, {"state": "the products on the surface", "energy_eV": -0.41, "lengths_Å": {"N183–H98": 1.05, "O72–H98": 3.33}, "height_of_its_Hf_above_the_undisturbed_layer's_highest_heavy_atom_Å": 1.1, "bonded_neighbours_Å": {"O72": "Hf55 2.00, Hf74 2.00", "H98": "N183 1.05"}, "bader_charges_e": {"O72": -1.32, "H98": 0.43, "N183": -1.2}, "gap_eV": {"r²SCAN+rVV10": 2.82, "HSE06-D3(BJ)": 3.08}, "dipole_e_Å": 1.99}], "notes_on_the_results": {"doubts": ["Its product has a HfC₈H₂₅N₄ with no bond to the face or the layer. Whether that would stay wasn't calculated."]}}, {"sort": "an attack across the C–O bond that anchors the inhibitor", "equation": "O–[C₆H₁₁]* + Hf(NMe₂)₄ → O–Hf(NMe₂)₃* + [C₆H₁₁]NMe₂"}], "not_searched": ["The clean face's reaction Hf(NMe₂)₄ → Hf(NMe₂)₃* + NMe₂* wasn't searched here."], "rates": {"celsius": [150, 250, 350], "gas_pressure_Pa": 10, "log10_collisions_with_a_site_per_second": [4.1, 4.1, 4.0], "the_whole_molecule": {"vibrations": "estimated", "entropy_of_adsorption_J_per_mol_K_at_250_C_and_1_bar": -215, "desorption": {"log10_prefactor_per_second_at_250_C": 19.1, "arrhenius_activation_energy_eV_at_250_C": {"r²SCAN+rVV10": 0.66, "optB88-vdW": 0.9, "HSE06-D3(BJ)": 0.67, "ωB97M-V": 0.75}, "log10_rate_constant_per_second": {"r²SCAN+rVV10": [11.2, 12.8, "at once"], "rev-vdW-DF2": [12.4, "at once", "at once"], "optB88-vdW": [8.3, 10.4, 11.8], "HSE06-D3(BJ)": [11.1, 12.6, "at once"], "ωB97M-V": [10.2, 11.9, 13.1], "spread": [4.1, null, null]}}, "log10_share_of_sites_taken_if_it_did_not_react": {"r²SCAN+rVV10": [-7.1, -8.7, -9.7], "rev-vdW-DF2": [-8.3, -9.6, -10.5], "optB88-vdW": [-4.2, -6.3, -7.7], "HSE06-D3(BJ)": [-6.9, -8.5, -9.6], "ωB97M-V": [-6.1, -7.8, -9.0], "spread": [4.1, 3.3, 2.8]}}, "reactions": [{"equation": "O–H* + Hf(NMe₂)₄ → O–Hf(NMe₂)₃* + HNMe₂", "vibrations": "calculated and estimated", "over_its_transition_state_from_the_bound_molecule": {"log10_prefactor_per_second_at_250_C": 9.8, "log10_rate_constant_per_second": {"r²SCAN+rVV10": [-8.5, -5.0, -2.6], "rev-vdW-DF2": [-9.5, -5.8, -3.3], "optB88-vdW": [-7.7, -4.3, -2.1], "HSE06-D3(BJ)": [-10.7, -6.8, -4.1], "ωB97M-V": [-8.1, -4.7, -2.3], "spread": [3.0, 2.5, 2.0]}}, "log10_rate_per_site_per_second_if_it_were_the_only_reaction": {"r²SCAN+rVV10": [-15.6, -13.7, -12.3], "rev-vdW-DF2": [-17.8, -15.4, -13.8], "optB88-vdW": [-11.9, -10.6, -9.8], "HSE06-D3(BJ)": [-17.6, -15.3, -13.7], "ωB97M-V": [-14.1, -12.5, -11.4], "spread": [5.9, 4.8, 4.0]}}, {"equation": "Hf(NMe₂)₄ → HfC₈H₂₄N₄(H)*, with what it took from the face in brackets", "vibrations": "calculated and estimated", "over_its_transition_state_from_the_bound_molecule": {"log10_prefactor_per_second_at_250_C": 10.4, "arrhenius_activation_energy_eV_at_250_C": {"r²SCAN+rVV10": 0.93, "rev-vdW-DF2": 1.1, "optB88-vdW": 1.04, "HSE06-D3(BJ)": 1.16, "ωB97M-V": 0.94}, "log10_rate_constant_per_second": {"r²SCAN+rVV10": [-0.7, 1.4, 2.8], "rev-vdW-DF2": [-2.7, -0.2, 1.5], "optB88-vdW": [-2.0, 0.4, 2.0], "HSE06-D3(BJ)": [-3.4, -0.8, 1.0], "ωB97M-V": [-0.8, 1.3, 2.8], "spread": [2.7, 2.2, 1.8]}}, "log10_reverse_rate_constant_per_second": {"r²SCAN+rVV10": [6.8, 8.0, 8.8], "rev-vdW-DF2": [5.6, 7.0, 8.0], "optB88-vdW": [5.4, 6.9, 7.9], "HSE06-D3(BJ)": [5.9, 7.2, 8.2], "ωB97M-V": [7.0, 8.2, 9.0], "spread": [1.6, 1.3, 1.1]}, "log10_rate_of_first_reaching_its_product_per_site_per_second": {"r²SCAN+rVV10": [-7.8, -7.3, -6.9], "rev-vdW-DF2": [-11.0, -9.8, -9.0], "optB88-vdW": [-6.2, -5.9, -5.7], "HSE06-D3(BJ)": [-10.3, -9.3, -8.6], "ωB97M-V": [-6.9, -6.5, -6.2], "spread": [4.8, 3.9, 3.3]}, "log10_rate_per_site_per_second_if_it_were_the_only_reaction": {"r²SCAN+rVV10": [-14.6, -15.3, -15.7], "rev-vdW-DF2": [-16.5, -16.8, -17.0], "optB88-vdW": [-11.6, -12.8, -13.6], "HSE06-D3(BJ)": [-16.2, -16.5, -16.8], "ωB97M-V": [-13.9, -14.7, -15.2], "spread": [4.9, 4.0, 3.4]}}, {"equation": "O–[C₆H₁₁]* + Hf(NMe₂)₄ → O–Hf(NMe₂)₃* + [C₆H₁₁]NMe₂, where the inhibitor's group is in square brackets", "vibrations": "calculated and estimated", "over_its_transition_state_from_the_bound_molecule": {"log10_prefactor_per_second_at_250_C": 9.0, "arrhenius_activation_energy_eV_at_250_C": {"r²SCAN+rVV10": 1.42, "rev-vdW-DF2": 1.54, "optB88-vdW": 1.45, "HSE06-D3(BJ)": 1.74, "ωB97M-V": 1.28}, "log10_rate_constant_per_second": {"r²SCAN+rVV10": [-7.9, -4.7, -2.5], "rev-vdW-DF2": [-9.4, -5.8, -3.5], "optB88-vdW": [-8.3, -5.0, -2.8], "HSE06-D3(BJ)": [-11.7, -7.7, -5.1], "ωB97M-V": [-6.3, -3.4, -1.4], "spread": [5.4, 4.3, 3.7]}}, "log10_reverse_rate_constant_per_second": {"r²SCAN+rVV10": [-2.3, 0.9, 3.0], "rev-vdW-DF2": [-1.2, 1.7, 3.7], "optB88-vdW": [-1.8, 1.3, 3.4], "HSE06-D3(BJ)": [-4.2, -0.7, 1.7], "ωB97M-V": [-3.9, -0.5, 1.9], "spread": [3.0, 2.4, 2.0]}, "desorption_of_its_by_product": "at once", "log10_chance_that_a_colliding_molecule_reacts_before_it_leaves": {"r²SCAN+rVV10": [-19.1, -17.4, -16.2], "rev-vdW-DF2": [-21.8, -19.6, -18.0], "optB88-vdW": [-16.6, -15.4, -14.5], "HSE06-D3(BJ)": [-22.8, -20.4, -18.7], "ωB97M-V": [-16.5, -15.3, -14.4], "spread": [6.3, 5.1, 4.3]}, "log10_rate_per_site_per_second_if_it_were_the_only_reaction": {"r²SCAN+rVV10": [-15.0, -13.3, -12.2], "rev-vdW-DF2": [-17.6, -15.5, -14.0], "optB88-vdW": [-12.5, -11.3, -10.5], "HSE06-D3(BJ)": [-18.6, -16.3, -14.7], "ωB97M-V": [-12.4, -11.2, -10.4], "spread": [6.2, 5.1, 4.3]}}]}}, "run_times": ["annealing of the layer with the learned potential PET-MAD and D3(BJ), 2 runs (137 to 153 atoms): 603 to 950 s each on 16 vCPUs (AMD EPYC).", "search for the precursor's poses on the layer with the learned potential PET-MAD and D3(BJ), 2 runs (174 to 190 atoms): 868 to 1,518 s each on 16 vCPUs (AMD EPYC, Intel Xeon).", "search for the precursor's reaction in the layer with the learned potential PET-MAD and D3(BJ), 6 runs (174 to 190 atoms): 2,515 to 5,977 s each on 16 vCPUs (AMD EPYC, Intel Xeon).", "r²SCAN+rVV10 relaxation of a molecule in the DFT code, with the learned potential PET-MAD choosing the steps (37 atoms): 101 s on 16 vCPUs (AMD EPYC).", "r²SCAN+rVV10 single point of a molecule in the DFT code, with a search for lower electronic states (37 atoms): 54 s on 16 vCPUs (AMD EPYC).", "r²SCAN+rVV10 relaxation, with the learned potential PET-MAD choosing the steps, 30 runs (137 to 190 atoms): 39 to 406 s each on 16 vCPUs (AMD EPYC, Intel Xeon).", "anneals by molecular dynamics, and relaxations with a learned potential, and not DFT, 10 runs (174 to 190 atoms): 145 to 221 s each on one shared H100.", "r²SCAN+rVV10 single point, with a search for lower electronic states, 21 runs (137 to 190 atoms): 306 to 1,105 s each on 16 vCPUs (AMD EPYC, Intel Xeon).", "r²SCAN+rVV10 search for a saddle in the DFT code, with the learned potential PET-MAD choosing the steps, 11 runs (174 to 190 atoms): 116 to 722 s each on 16 vCPUs (AMD EPYC, Intel Xeon).", "r²SCAN+rVV10 held relaxation, with the learned potential PET-MAD choosing the steps (190 atoms): 132 s on 16 vCPUs (Intel Xeon).", "r²SCAN+rVV10 relaxation of a molecule in the DFT code, with the learned potential PET-MAD choosing the steps, 3 runs (10 to 26 atoms): 20 to 164 s each on 8 vCPUs (AMD EPYC, Intel Xeon).", "r²SCAN+rVV10 single point of a molecule in the DFT code, with a search for lower electronic states, 3 runs (10 to 26 atoms): 21 to 109 s each on 8 vCPUs (AMD EPYC, Intel Xeon).", "rev-vdW-DF2 single point, with a search for lower electronic states, 2 runs (137 to 153 atoms): 92 to 109 s each on 16 vCPUs (AMD EPYC).", "optB88-vdW single point, with a search for lower electronic states, 2 runs (137 to 153 atoms): 81 to 235 s each on 16 vCPUs (AMD EPYC, Intel Xeon).", "HSE06-D3(BJ) single point, with a search for lower electronic states, 2 runs (137 to 153 atoms): 26 to 28 s each on one H200.", "ωB97M-V single point, with a search for lower electronic states, 2 runs (137 to 153 atoms): 47 to 57 s each on one H200.", "rev-vdW-DF2 single point of a molecule in the DFT code, with a search for lower electronic states (37 atoms): 31 s on 16 vCPUs (AMD EPYC).", "optB88-vdW single point of a molecule in the DFT code, with a search for lower electronic states (37 atoms): 23 s on 16 vCPUs (AMD EPYC).", "HSE06-D3(BJ) single point of a molecule in the DFT code, with a search for lower electronic states, 3 runs (26 to 37 atoms): 12 to 22 s each on one H200.", "ωB97M-V single point of a molecule in the DFT code, with a search for lower electronic states, 3 runs (26 to 37 atoms): 18 to 55 s each on one H200.", "rev-vdW-DF2 single point of a molecule in the DFT code, with a search for lower electronic states, 3 runs (10 to 26 atoms): 14 to 156 s each on 8 vCPUs (AMD EPYC, Intel Xeon).", "optB88-vdW single point of a molecule in the DFT code, with a search for lower electronic states, 3 runs (10 to 26 atoms): 15 to 156 s each on 8 vCPUs (AMD EPYC, Intel Xeon).", "HSE06-D3(BJ) single point of a molecule in the DFT code, with a search for lower electronic states (10 atoms): 18 s on 8 vCPUs (AMD EPYC).", "ωB97M-V single point of a molecule in the DFT code, with a search for lower electronic states (10 atoms): 42 s on 8 vCPUs (AMD EPYC).", "rev-vdW-DF2 single points on 10 structures in the DFT code, with a search for lower electronic states (190 atoms): 1,103 s on 16 vCPUs (AMD EPYC).", "optB88-vdW single points on 10 structures in the DFT code, with a search for lower electronic states (190 atoms): 1,276 s on 16 vCPUs (Intel Xeon).", "HSE06-D3(BJ) single points on 10 structures in the DFT code, with a search for lower electronic states (190 atoms): 256 s on one H200.", "ωB97M-V single points on 10 structures in the DFT code, with a search for lower electronic states (190 atoms): 555 s on one H200.", "r²SCAN+rVV10 force constants by finite differences in the DFT code, 17 runs (37 to 190 atoms): 272 to 2,063 s each on 16 vCPUs (AMD EPYC, Intel Xeon).", "rev-vdW-DF2 single points on 9 structures in the DFT code, with a search for lower electronic states (174 atoms): 1,161 s on 16 vCPUs (Intel Xeon).", "optB88-vdW single points on 9 structures in the DFT code, with a search for lower electronic states (174 atoms): 902 s on 16 vCPUs (AMD EPYC).", "HSE06-D3(BJ) single points on 9 structures in the DFT code, with a search for lower electronic states (174 atoms): 213 s on one H200.", "ωB97M-V single points on 9 structures in the DFT code, with a search for lower electronic states (174 atoms): 447 s on one H200."]}